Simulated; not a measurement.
{"formula": "PbGa2UCl8", "space_group": "P2/m", "property": "refractive index and optical absorption", "method": {"name": "r²SCAN+rVV10 by independent particles, moved to HSE06's gap, without excitons, local fields, phonons or spin–orbit coupling", "program": "dft", "known_error": "We have no test on magnets, and in our tests on 54 other crystals with direct gaps over 1.2 eV, it missed the refractive index measured below the gap by 3% on average."}, "notes": ["Spin–orbit coupling, which is left out, splits a partly filled f shell, and may change the gap and this spectrum markedly.", "The onsets share the error of HSE06's gap. We have no test on such magnets, and in our tests on four magnetic dioxides of actinides HSE06 missed the measured gap by 0.3 eV on average.", "Coordinates of k are in the reciprocal axes of the conventional cell.", "The remaining notes are on the crystal's structure and ground state.", "A partly filled 5f shell has several states in r²SCAN, and a calculation can end in one that is up to 0.1 eV per atom above the lowest, with another gap and another ranking of the magnetic orders. In our tests against measurement, r²SCAN bound uranium's fluorides and chlorides too strongly, by 0.06 to 0.24 eV per atom, and most at its highest valences.", "The ground state's moments on uranium are the spins alone, without the orbital moments that spin–orbit coupling brings. The real moments on uranium, and their order, may be quite different, or they may vanish.", "r²SCAN puts the filled 5f levels of uranium too high and the empty ones too low, so the real gap may be much wider than r²SCAN's, as it was by 1.5 to 2 eV in our tests of three dioxides.", "With spin–orbit coupling a gap in r²SCAN+rVV10 is usually too narrow, so it needn't be nearer the real one than the gap without.", "r²SCAN+rVV10 can choose the wrong magnetic order, or give one to a crystal that really has none."], "caution": "Some of these results are doubtful; see the notes after them.", "structure": {"cell": {"a": 6.919, "b": 8.596, "c": 6.185, "beta": 94.67}, "sites": [["Pb", "1a", 0, 0, 0], ["Ga", "2l", 0.5, 0.2332, 0.5], ["U", "1b", 0, 0.5, 0], ["Cl", "2m", 0.2459, 0, 0.3937], ["Cl", "2n", 0.2061, 0.5, 0.3625], ["Cl", "4o", 0.2299, 0.2688, 0.8823]], "relaxed_in": "r²SCAN+rVV10", "starting_structure": "a calculated one from the Alexandria database"}, "values": {"refractive_index_at_long_wavelengths": 1.91, "electronic_permittivity": 3.66, "refractive_index_at_589_nm": 1.98, "refractive_index_at_589_nm_by_polarisation": {"at 31° from c": 1.9, "along b": 1.98, "at 36° from a": 2.05}, "birefringence_at_long_wavelengths": 0.123, "birefringence_at_589_nm": 0.151, "abbe_number": null, "onset_of_direct_absorption_at_1_per_μm_eV": 2.99, "onset_above_band_gap_eV": 0.41, "onset_of_direct_absorption_at_10_per_μm_eV": 4.86, "direct_absorption_at_589_nm_per_μm": 0, "efficiency_of_an_ideal_solar_cell_0.5_μm_thick_by_direct_absorption_percent": 5.4}, "ground_state": {"method": "r²SCAN+rVV10", "program": "dft", "energy_above_hull_meV_per_atom": 140, "magnetic_order": "ferromagnetic", "kind_of_order_is_decided_in_this_method": false}, "notes_on_the_results": {"notes": ["Every transition is moved up by 1.50 eV, which makes the least direct gap 2.61 eV, as in HSE06. The band gap in HSE06 is 2.59 eV, and without a phonon or the flip of a spin nothing is absorbed between the two.", "The transition across r²SCAN+rVV10's least direct gap, at the zone-boundary point k = (0.5, 0.5, 0), is forbidden or nearly so: its Kane energy 2|p|²/m is under 0.01 eV. The first transition at that point whose mean Kane energy is 1 eV or more lies 2.79 eV higher.", "Direct absorption that is under 1 per μm, but can still matter in a thick piece, begins at the least direct gap of 2.61 eV.", "Some polarisation reaches 1 per μm at 2.61 eV, but from 2.66 to 2.98 eV none does, and only at 3.18 eV do they all. The first polarisation lies at 6° from a and the last at 28° from c, 51° apart. In between, the strongest absorption falls back to 0.10 per μm, at 2.90 eV.", "Up to 10 eV, the mean ε₂, smoothed by 0.1 eV, has peaks of 0.64 at 3.5 eV, 0.51 at 4.3 eV and 7.6 at 7.9 eV.", "The mean index rises by 0.0653 from 656 to 486 nm, for an Abbe number of 15.0, which doesn't count, since the crystal absorbs at or near those wavelengths.", "Sunlight (AM1.5G) offers 5.2 mA/cm² above the band gap of 2.59 eV, of which a film 500 nm thick on a mirror, with no reflection at its front, absorbs 2.6. With only the radiative loss of a perfect absorber with that gap, a film's efficiency would be 5.4%. That is as uncertain as the absorption near the edge.", "The shift exceeds the gap that it corrects, so the strength of the absorption near the edge is uncertain. Where that absorption is strong, the index is uncertain too, even at long wavelengths. In a magnet one shift for all transitions is crude, and those within an ion's own shell, which colour many such crystals, are missing. Local fields would lower the index and the absorption most for light polarised perpendicular to its layers. In our tests on four layered semiconductors, that index less the one within the layers was 0.2 to 0.6 too high, so a large birefringence may be half the real one, and a small one many times too small or of the wrong sign. With Pb and uranium, spin–orbit coupling could lower the edge by anything from almost nothing to about 1.2 eV, and no value from this spectrum is corrected for that. If p, d or f levels of Pb and uranium form a band edge, spin–orbit coupling mixes them, which can brighten a weak or forbidden transition, though not one that parity forbids, and can shrink the spread between polarisations. r²SCAN+rVV10 misplaces the f levels of uranium, so the transitions from or to them are unreliable.", "A weaker band lies below the main absorption, and the onset at 1 per μm may be either's.", "The remaining notes are on the crystal's structure and ground state.", "The crystal's relaxation moved far from the starting structure.", "The magnetic order is undecided, since the lowest states are too close to rank with confidence.", "The magnetic order is in doubt, since the runs that ranked the orders may have filled the orbitals differently."]}, "run_times": {"this_property": ["HSE06 single point with band energies, 2 runs (12 atoms, 24 k-points, bands at 6 k-points, spin-polarised): 6.7 to 7.4 min each on 16 vCPUs.", "PBEsol+U single point, 2 runs (12 atoms, 8 k-points, spin-polarised): 12 to 29 s each on 4 vCPUs (Intel Xeon).", "PBEsol+U search for the lowest filling of the orbitals (12 atoms, 8 k-points, spin-polarised, light settings): 2.1 min on 4 vCPUs (Intel Xeon).", "r²SCAN+rVV10 single point with independent-particle optics, 2 runs (12 atoms, 96 k-points, spin-polarised): 39 s (1 k-point for the optics, 32 empty bands) and 4.7 min (77 empty bands, k·p interpolation between the k-points) on 16 vCPUs.", "Together these used 5.4 vCPU-hours."]}}